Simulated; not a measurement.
{"formula": "TiPd8Al2", "space_group": "C2/m", "property": "relaxed structure and formation energy", "method": {"name": "r²SCAN", "program": "dft", "known_error": "On alloys and other crystals with few anions or none in our tests, it missed measured formation enthalpies by 0.05 eV per atom and volumes by 1.5% on average. Its competing phases and elements may have used any of our builds. Put on one zero, their energies agreed within 0.13 meV per atom in nine of ten, but about one magnetic run in fifty ended in another state."}, "notes": ["A learned potential took the relaxation's first steps, and DFT finished it. No distortion of lower symmetry was looked for, except any that an order of spins or orbitals brings, so the crystal may be unstable against one.", "The hull is built from a list of measured and predicted phases of these elements, in the same method. Most of those were relaxed by a learned potential and then loosely by DFT, which in a few left the potential's cell as it was.", "In our tests the cohesive energies of 22 transition metals missed by 0.4 eV per atom on average, and a compound carries its elements' errors in proportion.", "The states at the Fermi level are averaged over about 0.1 eV.", "A label such as Pd1 counts that element's sites, in the structure's order.", "The formation energy is relative to ω-Ti (lower in r²SCAN than its usual form), fcc Pd (ferromagnetic in r²SCAN, unlike the real metal; the moments lower that metal by about 10 meV per Pd atom) and fcc Al.", "Our list of phases has no other structure of this formula, so none was compared."], "values": {"formation_energy_eV_per_atom": -0.646, "energy_above_hull_meV_per_atom": 62, "cohesive_energy_eV_per_atom": 4.71, "band_gap_eV": 0.0, "states_at_fermi_level_per_eV_per_atom": 0.49, "unenhanced_sommerfeld_coefficient_mJ_per_K2_per_mol_of_atoms": 1.15, "density_g_per_cm3": 9.81, "volume_Å3_per_atom": 14.67, "magnetic_order": "none", "dimensions_of_bonding": 3, "is_polar": false, "nearest_neighbours_Å": {"Pd–Al": 2.49, "Ti–Pd": 2.58}, "neighbours": {"Ti": "12 Pd at 2.58 to 2.86 Å [cuboctahedron]", "Pd1": "3 Al (2 at 2.55 and 1 at 2.74 Å), 1 Ti at 2.74 Å and 9 Pd at 2.75 to 3.20 Å", "Pd2": "3 Al (1 at 2.49 and 2 at 2.84 Å), 1 Ti at 2.58 Å and 8 Pd at 2.74 to 2.78 Å [cuboctahedron]", "Pd3": "3 Al (1 at 2.61 and 2 at 2.65 Å), 7 Pd at 2.74 to 2.84 Å and 2 Ti at 2.86 Å", "Pd4": "1 Al at 2.60 Å, 9 Pd at 2.71 to 2.98 Å and 2 Ti at 2.81 Å [cuboctahedron]", "Al": "10 Pd at 2.49 to 2.84 Å"}, "shortest_distances_of_other_pairs_Å": {"Al–Al": 3.15, "Ti–Al": 3.7}, "lowest_mixture_of_other_formulas": [{"formula": "TiPd6Al", "space_group": "P4/mmm", "share_of_atoms": 0.727, "formation_energy_eV_per_atom": -0.662, "structure_is_by_analogy": true}, {"formula": "Pd2Al", "space_group": "Pnma", "share_of_atoms": 0.273, "formation_energy_eV_per_atom": -0.828, "structure_is_from": "the Materials Project"}], "energy_above_that_mixture_meV_per_atom": 62}, "structure": {"cell": {"a": 13.556, "b": 4.063, "c": 6.259, "beta": 110.58}, "sites": [["Ti", "2a", 0, 0, 0], ["Pd", "4i", 0.1071, 0, 0.4614], ["Pd", "4i", 0.1768, 0, 0.9304], ["Pd", "4i", 0.3486, 0, 0.791], ["Pd", "4i", 0.4606, 0, 0.269], ["Al", "4i", 0.2841, 0, 0.346]], "relaxed_in": "r²SCAN", "before_relaxation": {"source": "a calculated one from the Alexandria database", "space_group": "C2/m", "cell": {"a": 13.677, "b": 4.1, "c": 6.334, "beta": 110.91}, "sites": [["Ti", "2a", 0, 0, 0], ["Pd", "4i", 0.1075, 0, 0.4618], ["Pd", "4i", 0.1767, 0, 0.9304], ["Pd", "4i", 0.3483, 0, 0.7903], ["Pd", "4i", 0.4608, 0, 0.2687], ["Al", "4i", 0.2846, 0, 0.3448]]}}, "notes_on_the_results": {"notes": ["No lower state came from starting with parallel or opposed spins."]}, "run_times": {"relaxation_and_ground_state": ["The learned potential PET-MAD, first guess at the structure, which DFT may not use (11 atoms): 14 s on 4 vCPUs (AMD EPYC).", "r²SCAN single point, 5 runs (11 atoms): from 20 s (225 k-points, light settings) to 30 s (288 k-points, light settings) on 4 vCPUs (Intel Xeon), summing to 2.0 min.", "r²SCAN single point, 8 runs: from 9 s (11 atoms, 225 k-points, spin-polarised, light settings) to 53 s (22 atoms, 120 k-points, spin-polarised, light settings) on 16 vCPUs (Intel Xeon), summing to 3.3 min.", "r²SCAN relaxation, 2 runs (11 atoms): 25 s (243 k-points, 5 steps) and 29 s (560 k-points, 4 steps) on 16 vCPUs (Intel Xeon).", "r²SCAN single point with band energies (11 atoms, 300 k-points, bands at 348 k-points): 17 s on 16 vCPUs (Intel Xeon).", "Together these used 81 vCPU-minutes."]}}